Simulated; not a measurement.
{"formula": "Pa6UN12", "space_group": "R-3", "property": "refractive index and optical absorption", "method": {"name": "r²SCAN by independent particles, moved to HSE06's gap, without excitons, local fields, phonons or spin–orbit coupling", "program": "dft", "known_error": "In our tests on 54 crystals with direct gaps over 1.2 eV, it missed the refractive index measured below the gap by 3% on average, while Abbe numbers were about a quarter too high, and absorption near the edge was often only half the measured."}, "notes": ["The onsets share the error of HSE06's gap. In our three tests on gaps that end in an empty f level, HSE06 without spin–orbit coupling lay 0 to 1.1 eV above the measured optical gap.", "Coordinates of k are in the reciprocal axes of the conventional cell.", "The remaining notes are on the crystal's structure and ground state.", "Few compounds of Pa have been made, so a missing competing phase is likelier than usual.", "In our tests against measurement, r²SCAN bound U₂N₃ too strongly, by 0.12 to 0.15 eV per atom, though it had UN's formation energy right.", "The gap in r²SCAN is typically 20 to 30% too narrow, by our tests.", "With spin–orbit coupling a gap in r²SCAN is usually too narrow, so it needn't be nearer the real one than the gap without."], "caution": "Some of these results are doubtful; see the notes after them.", "structure": {"cell": {"a": 10.073, "c": 9.422}, "sites": [["Pa", "18f", 0.0473, 0.2557, 0.6554], ["U", "3a", 0, 0, 0], ["N", "18f", 0.033, 0.2248, 0.4002], ["N", "18f", 0.0396, 0.2087, 0.8952]], "relaxed_in": "r²SCAN", "starting_structure": "a calculated one from the Alexandria database"}, "values": {"refractive_index_at_long_wavelengths": 2.93, "electronic_permittivity": 8.61, "refractive_index_at_589_nm": 3.17, "refractive_index_at_589_nm_by_polarisation": {"across c": 3.19, "along c": 3.13}, "birefringence_at_long_wavelengths": 0.047, "birefringence_at_589_nm": 0.056, "abbe_number": 9.6, "onset_of_direct_absorption_at_1_per_μm_eV": 2.88, "onset_above_band_gap_eV": 0.11, "onset_of_direct_absorption_at_10_per_μm_eV": 3.38, "direct_absorption_at_589_nm_per_μm": 0, "efficiency_of_an_ideal_solar_cell_0.5_μm_thick_by_direct_absorption_percent": 5.8}, "ground_state": {"method": "r²SCAN", "program": "dft", "energy_above_hull_meV_per_atom": 0, "magnetic_order": "none"}, "notes_on_the_results": {"notes": ["Every transition is moved up by 1.01 eV, which makes the least direct gap 2.77 eV, as in HSE06. That is also its band gap.", "The transition across r²SCAN's least direct gap, at the zone-boundary point k = (0, 1, 0.5), is weak: its Kane energy 2|p|²/m is 0.06 eV, as a mean over polarisations (0.00 across c and 0.18 along c). The first transition at that point whose mean Kane energy is 1 eV or more lies 0.77 eV higher.", "Some polarisation reaches 1 per μm at 2.79 eV, and at 2.93 eV all of them do, a spread of 0.14 eV. By axis, it is first reached at 2.93 eV across c and 2.79 eV along c.", "Up to 10 eV, the mean ε₂, smoothed by 0.1 eV, has a peak of 13 at 4.1 eV.", "Sunlight (AM1.5G) offers 3.4 mA/cm² above the band gap of 2.77 eV, of which a film 500 nm thick on a mirror, with no reflection at its front, absorbs 2.6. With only the radiative loss of a perfect absorber with that gap, a film's efficiency would be 5.8%.", "With an empty 5f shell, the real absorption can begin far under HSE06's gap. UO₃'s begins about 1 eV under it (Wei et al., Chem. Sci. 16, 6744, 2025), and uranyl salts absorb from 2.5 eV (Skrodzki et al., Sci. Rep. 8, 11629, 2018), though our HSE06 gives UO₂F₂ a gap of 5.0 eV. If p, d or f levels of Pa and uranium form a band edge, spin–orbit coupling mixes them, which can brighten a weak or forbidden transition, though not one that parity forbids, and can shrink the spread between polarisations. r²SCAN misplaces the f levels of Pa and uranium, so the transitions from or to them are unreliable.", "Spin–orbit coupling, which is left out, narrows the least direct gap by 0.15 eV, and may move the onsets by as much. The Abbe number would be lower, with the edge so near to blue light."]}, "run_times": {"this_property": ["HSE06 single point with band energies (19 atoms, 54 k-points, bands at 4 k-points): 2.9 min on 16 vCPUs (Intel Xeon).", "r²SCAN single point with independent-particle optics (19 atoms, 81 k-points, 219 bands, k·p interpolation between the k-points): 2.3 min on 4 vCPUs (Intel Xeon).", "r²SCAN single point with independent-particle optics (19 atoms, 81 k-points, 1 k-point for the optics, 112 empty bands): 29 s on 4 vCPUs (Intel Xeon).", "Together these used 57 vCPU-minutes."]}}